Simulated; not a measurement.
{"formula": "CsCrO3F", "space_group": "Cc", "property": "refractive index and optical absorption", "method": {"name": "r²SCAN by independent particles, moved to HSE06's gap, without excitons, local fields, phonons or spin–orbit coupling", "program": "dft", "known_error": "In our tests on 54 crystals with direct gaps over 1.2 eV, it missed the refractive index measured below the gap by 3% on average, while Abbe numbers were about a quarter too high, and absorption near the edge was often only half the measured."}, "notes": ["The chromate ion also absorbs light below this gap, by an excitation within the ion, so the gap is no edge of absorption. The onsets and the Abbe number are then too high, and the index too low.", "The onsets share the error of HSE06's gap. We have no test on chromates, and in our tests on 35 oxides of other early transition metals with wide gaps, HSE06 lay 1.0 eV above the measured edge of absorption on average.", "The remaining notes are on the crystal's structure and ground state.", "In a chromate or an alkali metal's vanadate, the gap in r²SCAN can be too wide, as four were by 15 to 23% in our tests."], "caution": "The crystal's structure or ground state is in some doubt; see the notes after the results.", "structure": {"cell": {"a": 8.13, "b": 7.956, "c": 8.242, "beta": 118.37}, "sites": [["Cs", "4a", 0, 0.1398, 0], ["Cr", "4a", 0.0137, 0.3455, 0.5033], ["O", "4a", 0.0993, 0.2249, 0.4064], ["O", "4a", 0.1725, 0.4665, 0.6479], ["O", "4a", 0.4233, 0.2657, 0.1024], ["F", "4a", 0.3375, 0.0285, 0.8351]], "relaxed_in": "r²SCAN", "starting_structure": "a calculated one from the Materials Project"}, "values": {"refractive_index_at_long_wavelengths": 1.78, "electronic_permittivity": 3.16, "refractive_index_at_589_nm": 1.82, "refractive_index_at_589_nm_by_polarisation": {"at 59° from c": 1.72, "along b": 1.83, "at 31° from a": 1.91}, "birefringence_at_long_wavelengths": 0.161, "birefringence_at_589_nm": 0.182, "abbe_number": 23, "onset_of_direct_absorption_at_1_per_μm_eV": 4.46, "onset_above_band_gap_eV": 0.02, "onset_of_direct_absorption_at_10_per_μm_eV": 4.57, "direct_absorption_at_589_nm_per_μm": 0, "efficiency_of_an_ideal_solar_cell_0.5_μm_thick_by_direct_absorption_percent": 0.0}, "ground_state": {"method": "r²SCAN", "program": "dft", "energy_above_hull_meV_per_atom": 0, "magnetic_order": "none"}, "notes_on_the_results": {"notes": ["Every transition is moved up by 1.26 eV, which makes the least direct gap 4.44 eV, as in HSE06. That is also its band gap.", "The transition across r²SCAN's least direct gap, at Γ, is weak: its Kane energy 2|p|²/m is 0.07 eV, as a mean over polarisations. The first transition at that point whose mean Kane energy is 1 eV or more lies 2.51 eV higher.", "Some polarisation reaches 1 per μm at 4.44 eV, and at 4.53 eV all of them do, a spread of 0.08 eV. The first polarisation lies at 11° from a and the last along b, 90° apart.", "Up to 11 eV, the mean ε₂, smoothed by 0.1 eV, has 9 peaks, of which the lowest in energy and the most prominent are 2.2 at 4.7 eV, 4.5 at 5.4 eV, 5.2 at 6.2 eV and 4.5 at 9.0 eV.", "The remaining notes are on the crystal's structure and ground state.", "The crystal's relaxation moved far from the starting structure."]}, "run_times": {"this_property": ["HSE06 single point with band energies (12 atoms, 30 k-points, bands at 4 k-points): 28 s on 16 vCPUs (Intel Xeon Platinum 8124M).", "r²SCAN single point with independent-particle optics (12 atoms, 72 k-points, 104 bands, k·p interpolation between the k-points): 86 s on 4 vCPUs (Intel Xeon).", "r²SCAN single point with independent-particle optics (12 atoms, 72 k-points, 1 k-point for the optics, 32 empty bands): 46 s on 4 vCPUs (Intel Xeon).", "Together these used 16 vCPU-minutes."]}}